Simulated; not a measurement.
{"formula": "Li3PrP2", "space_group": "P-3m1", "property": "orbital make-up of the electronic states", "method": {"name": "r²SCAN, with Löwdin's projections of the states", "program": "our DFT code", "known_error": "In our tests on 61 crystals, our DFT code and VASP agreed within 0.05 eV on a centre and 1 point on a share nine times in ten, but another choice of orbitals often changes a share by 10 to 60% of itself, and typically moves a centre by 0.1 eV, or by 0.3 for an early metal's d and 0.7 for a metal's p."}, "notes": ["Our DFT code projects the states on free atoms' orbitals, made orthogonal by Löwdin's method, and our own script averages over energy, so counts and shares are approximate.", "A shell's centre is the mean energy of the middle 80% of its filled states, over all its element's atoms, and its marks are the means around their 10% and 90% points. Its count includes its share of the bonds, so a formally empty shell has one too.", "Energies are from the valence-band top, and states are counted down to −17 eV. A shell may have gaps between its marks, so its centre is a mean and needn't be a level. Weight in a distant band can pull a mark far out, and the centre too.", "The shares of the highest filled and the lowest empty state are means over any states that are degenerate with them. Those within 0.3 eV can differ, since a flatter band nearby can outweigh that state.", "The rest of the states lies in shells that aren't named, such as most elements' outer s, or in no orbital, as between the atoms. Most metals' empty p shells aren't projected on, so their neighbours' counts and shares take in part of that weight.", "The d shell of Pr is wide enough to take in part of the neighbours' states, so its weight in the filled states can be too high.", "The remaining notes are on the crystal's structure and ground state.", "Pr is calculated as trivalent, with its 4f electrons held in the core, so their moment and levels are left out. Its PAW file is pslibrary's, regenerated with an added f projector that was set by agreement with VASP."], "caution": "The crystal's structure or ground state is in some doubt; see the notes after the results.", "values": {"filled_shells": {"Pr 5d": {"electrons_per_atom": 2.0, "centre_eV": null, "lower_mark_eV": null, "upper_mark_eV": -1.2}, "P 3p": {"electrons_per_atom": 4.4, "centre_eV": -2.07, "lower_mark_eV": -3.3, "upper_mark_eV": -1.0}}, "shares_within_0.3_eV_of_the_valence_band_top_percent": {"P 3p": 93, "Pr 5d": 4, "the rest": 4}, "shares_within_0.3_eV_of_the_conduction_band_bottom_percent": {"Pr 5d": 76, "P 3p": 12, "the rest": 12}, "shares_of_the_highest_filled_state_percent": {"P 3p": 97, "the rest": 3}, "shares_of_the_lowest_empty_state_percent": {"Pr 5d": 83, "P 3p": 5, "the rest": 12}}, "structure": {"cell": {"a": 4.203, "c": 6.831}, "sites": [["Li", "1a", 0, 0, 0], ["Li", "2d", "1/3", "2/3", 0.1404], ["Pr", "1b", 0, 0, 0.5], ["P", "2d", "1/3", "2/3", 0.7614]], "relaxed_in": "r²SCAN", "starting_structure": "a calculated one, made by putting other elements into a structure from the Materials Project or the Crystallography Open Database and relaxing it with the learned potential PET-OMat"}, "ground_state": {"method": "r²SCAN", "program": "our DFT code", "energy_above_hull_meV_per_atom": 0, "magnetic_order_without_4f_moments": "none"}, "notes_on_the_results": {"notes": ["Part of Pr 5d lies far down, among the s bands, which pull its lower mark down to −8.1 eV, and can pull its centre too, which comes out at −2.65 eV, so neither is given as a value.", "The remaining notes are on the crystal's structure and ground state.", "In r²SCAN, a gap as narrow as this crystal's is often half the real one, or less."]}, "run_times": {"this_property": ["Our DFT code, r²SCAN single point with density of states (6 atoms, 320 k-points, 1,800-point k-mesh for the density of states): 7 s on 4 vCPUs (AMD EPYC)."]}}